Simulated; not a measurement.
{"material": "amorphous Ga₂O₃", "defect": "Sb in place of Ga", "method": "These results are calculated by density functional theory, in the hybrid HSE06 unless a key names another functional. The film is modelled by 6 periodic cells, with no surface, which were chosen from 8 for a low energy and a wide gap. First the learned potential PET-MAD-S 1.6 quenched them from the melt at about 50 K/ps, with springs to keep hot anions from pairing. r²SCAN then aged each by keeping whichever of over 100 local disturbances lowered it, and r²SCAN+rVV10 relaxed it to zero stress. Plain r²SCAN then relaxed its atoms once more. Each site is a random Ga atom of a cell. The film only relaxes about the defect, and isn't melted or annealed with it, so an impurity that was there during growth may be bonded otherwise. Our plane-wave PAW DFT code relaxed each charge at fixed volume and spin, first in r²SCAN (500 eV) from distorted starts and from the neighbouring charges' structures, and then in HSE06 (450 eV) from the best of those, at the k-point (¼, ¼, ¼), with Γ too for the band edges. Spin–orbit coupling and zero-point motion are left out. Charged cells have Kumagai and Oba's correction, and vertical levels that of Gake et al., both in our own code, with the film's dielectric constants from perturbation theory in r²SCAN, at Γ in one to three of its cells.", "known_error": "In our tests, mostly on vacancies, H and main-group guests in oxides and nitrides, a site's thermodynamic level in HSE06 moved by 0.05 eV in VASP at the same structures (root mean square), by 0.2 in a cell four times as large, and by 0.2 with 60% more starts, which moved a mean of six sites by 0.1. Most hardly moved, and a few by 1 eV or more. Those starts moved HSE06's vertical levels by 0.4 eV, and formation energies in both HSE06 and r²SCAN by 0.2, apart from two sites in Si₃N₄. Where we compared them, HSE06's gaps of such cells lay from about 1.5 eV under measured ones (SiO₂ and AlN) to about 1 over (Nb₂O₅), so whether a level near an edge is in a real film's gap isn't settled.", "check_against_measurements": "In HSE06, eleven vertical levels in amorphous oxides were 0.9 eV from measured absorption, photoemission and detrapping energies (root mean square), which misses our bar of 0.6, though an absorption also has the attraction that these leave out. The error in a change was 1.2 eV, against 2.1 for predicting none. HSE06's thermodynamic levels in two silicate glasses failed against redox potentials in melts: under 80% of pairs were in order, and changes were worse than predicting none. A melt compensates each charge and these cells don't, and the errors follow the defect's charge, by about 1 eV for each unit.", "definitions": "A level is the Fermi level at which two relaxed charges are equal in energy, whatever barrier lies between them. A vertical level keeps the atoms of its first charge, and has no attraction between electron and hole. Each method's edges are its own highest filled and lowest empty levels of the same cell with nothing added. They can be tail states, and they and the film's own traps can lie on the miscoordinated atoms that a fast quench leaves. U is the level at which a charge gains an electron less that at which it loses one. It is given only at sites where every carrier is on or beside the defect, and the spin on the Sb changes in both steps with no bond between anions made or broken, so its mean needn't be the difference of the mean levels. A carrier counts as spread if under about half of it lies in a sphere of 15 atoms' volume. So small a cell can't hold a shallow, hydrogen-like state. A state with no unpaired electron is spin-restricted. Each method has its own state of each charge, which is the lowest that it found, except that one with a spread carrier has to be 0.7 eV lower to count, and one with a carrier trapped elsewhere 0.5 eV. Charges that weren't tried can be lower, as the film itself can trap further carriers. A bond is any contact within 0.45 Å of the covalent radii's sum that no third atom bridges at over 80°. Formation energies have the Fermi level at the method's own valence edge, and exchange atoms with rhombohedral Sb and α-Ga. They leave out what the glass itself gained, where undoing the defect shows a gain. If the Sb held all the change, its formal valence would be the charge plus 3. An atom's spin or share is that in its Voronoi cell.", "charges_tried": ["+2", "+1", "0", "−1"], "site": "3 of 6", "place_angstrom": [2.32, 7.9, 8.3], "bonds_of_the_Ga_that_was_there_in_r2scan": "O at 1.87, O at 1.93, O at 1.93, O at 1.94, O at 2.00 Å", "the_host_cells_atoms_by_number_of_bonds_in_r2scan": {"Ga": {"4": 22, "5": 18, "6": 2}, "O": {"2": 3, "3": 56, "4": 4}}, "structure_before_relaxing_made_from_the_r2scan_host": {"lattice_angstrom": [[10.806, -0.07, -0.035], [-0.07, 10.583, -0.112], [-0.035, -0.112, 10.745]], "positions_angstrom": {"Ga1": [9.25, 9.66, 7.67], "Ga2": [9.23, 6.94, 7.1], "Ga3": [9.33, 4.71, 9.43], "Ga4": [7.07, 9.95, 10.01], "Ga5": [5.19, 6.93, 9.35], "Ga6": [2.98, 9.05, 2.95], "Ga7": [3.52, 6.32, 3.69], "Ga8": [4.7, 2.98, 5.58], "Ga9": [5.3, 7.41, 1.64], "Ga10": [4.58, 8.32, 5.96], "Ga11": [6.98, 2.64, 0.25], "Ga12": [6.96, 1.22, 7.16], "Ga13": [1.47, 4.55, 2.58], "Ga14": [0.19, 9.32, 2.29], "Ga15": [6.44, 6.15, 4.71], "Ga16": [2.56, 6.43, 0.53], "Ga17": [10.35, 1.29, 6.19], "Ga18": [8.07, 5.56, 0.99], "Ga19": [10.37, 1.89, 3.12], "Ga20": [6.03, 4.12, 8.46], "Ga21": [1.74, 10.31, -0.12], "Ga22": [1.24, 3.4, 8.19], "Ga23": [3.61, 5.46, 6.91], "Ga24": [7.68, 8.98, 5.11], "Ga25": [8.5, 3.92, 6.48], "Ga26": [1.06, 5.81, 5.72], "Ga27": [9.66, 6.29, 3.71], "Ga28": [7.96, 0.65, 2.39], "Ga29": [4.7, 3.48, 2.39], "Ga30": [4.65, 10.1, 8.8], "Ga31": [5.39, 0.29, 4.36], "Ga32": [8.11, 8.37, 2.28], "Ga33": [7.47, 3.68, 3.42], "Ga34": [2.36, 1.11, 4.75], "Ga35": [1.15, 9.05, 5.66], "Ga36": [2.24, 0.47, 7.78], "Ga37": [9.81, 0.41, 0.25], "Ga38": [1.0, 3.13, 0.18], "Ga39": [4.85, 0.37, 1.41], "Ga40": [10.54, 7.56, 10.1], "Ga41": [3.93, 2.06, 10.05], "O42": [7.3, 3.02, 7.6], "O43": [4.03, 2.16, 1.29], "O44": [7.8, 7.31, 4.15], "O45": [8.97, 5.25, 7.72], "O46": [2.43, 10.4, 5.97], "O47": [5.88, 9.41, 5.22], "O48": [7.6, 4.71, 5.08], "O49": [1.52, 7.55, 6.65], "O50": [6.42, -0.01, 8.35], "O51": [4.71, 4.01, 7.12], "O52": [0.65, 1.14, 10.65], "O53": [0.64, 2.98, 2.08], "O54": [6.47, 5.82, 8.82], "O55": [2.88, 5.59, 5.24], "O56": [3.67, 0.01, 10.57], "O57": [6.49, 3.72, 1.75], "O58": [2.41, 3.07, 9.69], "O59": [0.94, 1.73, 7.51], "O60": [1.57, 7.26, 9.98], "O61": [0.52, 1.32, 4.57], "O62": [8.13, 8.39, 6.76], "O63": [10.63, 9.95, 6.46], "O64": [3.3, 4.61, 2.74], "O65": [6.13, 0.89, 2.8], "O66": [9.85, 7.72, 2.46], "O67": [3.65, 0.28, 3.68], "O68": [5.66, 8.67, 9.78], "O69": [8.1, 9.8, 3.56], "O70": [9.49, 6.14, 10.61], "O71": [8.54, 1.73, 0.84], "O72": [4.73, 9.13, 1.98], "O73": [5.32, 6.62, 6.1], "O74": [4.41, 6.54, 0.26], "O75": [7.93, 4.1, 10.45], "O76": [6.15, 0.88, 0.12], "O77": [3.61, 6.48, 8.43], "O78": [10.01, 7.96, 8.4], "O79": [10.68, 3.52, 9.43], "O80": [7.88, 9.71, 0.99], "O81": [1.64, 4.89, 7.27], "O82": [8.57, 0.55, 6.6], "O83": [5.33, 6.34, 3.2], "O84": [2.98, 2.71, 5.21], "O85": [10.66, 9.24, 0.26], "O86": [1.43, 5.0, 0.78], "O87": [1.9, 9.82, 1.63], "O88": [10.09, 0.29, 2.22], "O89": [3.86, 1.15, 8.33], "O90": [1.13, 9.03, 3.87], "O91": [0.55, 5.44, 3.86], "O92": [7.11, 7.12, 1.27], "O93": [5.56, 3.56, 4.05], "O94": [5.72, 1.45, 5.79], "O95": [3.53, 8.1, 4.49], "O96": [8.68, 5.05, 2.66], "O97": [2.68, 7.2, 2.23], "O98": [8.57, 2.17, 3.53], "O99": [9.99, 3.09, 6.06], "O100": [3.92, 8.87, 7.59], "O101": [8.78, 10.36, 9.31], "O102": [1.69, 9.66, 8.81], "O103": [5.48, 3.07, 9.85], "O104": [10.1, 6.5, 5.55], "Sb105": [2.32, 7.9, 8.3]}}, "gap_in_hse06_ev": 3.79, "gap_in_r2scan_ev": 2.62, "levels": [{"charges": "+2/+1", "above_valence_edge_in_hse06_ev": 2.96, "below_conduction_edge_in_hse06_ev": 0.83, "above_valence_edge_in_r2scan_ev": 2.1}, {"charges": "+1/0", "above_valence_edge_in_hse06_ev": 2.24, "below_conduction_edge_in_hse06_ev": 1.55, "above_valence_edge_in_r2scan_ev": 1.42}, {"charges": "0/−1", "above_valence_edge_in_hse06_ev": 4.63, "below_conduction_edge_in_hse06_ev": -0.84, "above_valence_edge_in_r2scan_ev": 3.76, "notes_on_hse06": ["Here it lies above the conduction edge, so charge −1 is at best metastable."]}, {"charges": "+2/0", "above_valence_edge_in_hse06_ev": 2.6, "below_conduction_edge_in_hse06_ev": 1.19, "above_valence_edge_in_r2scan_ev": 1.76}], "vertical_levels": [{"from_charge": "+1", "to_charge": "+2", "above_valence_edge_in_hse06_ev": 1.3, "below_conduction_edge_in_hse06_ev": 2.5}, {"from_charge": "+1", "to_charge": "0", "above_valence_edge_in_hse06_ev": 3.87, "below_conduction_edge_in_hse06_ev": -0.08, "notes_on_hse06": ["Here it lies within the conduction band."]}, {"from_charge": "0", "to_charge": "+1", "above_valence_edge_in_hse06_ev": 0.31, "below_conduction_edge_in_hse06_ev": 3.48}, {"from_charge": "−1", "to_charge": "0", "above_valence_edge_in_hse06_ev": 2.91, "below_conduction_edge_in_hse06_ev": 0.88}], "u_by_charge_in_hse06_ev": {"+1": -0.72, "0": 2.39}, "states_in_hse06": [{"charge": "+2", "unpaired_electrons": 0, "lowest_of_the_charges_tried_at_fermi_levels": "below 2.60 eV", "formation_energy_in_r2scan_ev": -0.68, "correction_included_in_hse06_ev": 0.83, "bonds_of_the_added_Sb": "O at 1.87, O at 1.95, O at 1.97, O at 1.99, O at 2.14, O at 2.14 Å", "other_minima": [{"uncorrected_energy_over_this_in_hse06_ev": 0.14, "unpaired_electrons": 0}], "unpaired_electrons_tried_in_either_method": [0], "starts": {"HSE06": 2, "r²SCAN": 8}, "largest_force_ev_per_angstrom": 0.016, "relaxed_positions_of_atoms_that_moved_over_0.15_angstrom": {"Ga1": [9.2, 9.99, 7.53], "Ga2": [9.59, 6.98, 7.09], "Ga15": [6.35, 6.03, 4.75], "Ga16": [2.63, 6.35, 0.67], "Ga17": [10.49, 1.54, 6.18], "Ga22": [1.31, 3.47, 8.32], "Ga24": [7.65, 8.78, 5.11], "Ga25": [8.56, 4.07, 6.51], "Ga26": [0.82, 5.04, 5.59], "Ga40": [10.58, 7.46, 10.28], "O44": [7.78, 7.14, 4.29], "O45": [8.95, 5.39, 7.76], "O49": [1.69, 7.7, 6.52], "O53": [0.71, 2.87, 2.01], "O55": [2.66, 5.52, 5.17], "O59": [1.03, 1.87, 7.51], "O60": [1.73, 7.42, 10.22], "O62": [8.47, 8.45, 6.75], "O63": [10.72, 10.12, 6.53], "O64": [3.29, 4.68, 2.59], "O69": [8.02, 9.67, 3.56], "O73": [5.15, 6.57, 6.08], "O78": [10.75, 7.53, 8.42], "O82": [8.71, 0.92, 6.68], "O91": [0.37, 5.08, 3.76], "O99": [10.2, 3.44, 6.04], "O101": [8.83, 10.1, 9.29], "O104": [10.24, 6.34, 5.52], "Sb105": [2.07, 7.9, 8.34]}}, {"charge": "+1", "unpaired_electrons": 1, "carriers": "on or beside the defect", "formation_energy_in_r2scan_ev": 1.42, "correction_included_in_hse06_ev": 0.26, "bonds_of_the_added_Sb": "O at 1.89, O at 2.02, O at 2.04, O at 2.05, O at 2.08 Å", "atoms_with_most_spin": [{"atom": "Sb105", "spin": 0.35}, {"atom": "O60", "spin": 0.14, "from_the_added_atom_angstrom": 2.1, "bonds": "Ga at 1.89, Ga at 1.90, Sb at 2.05 Å"}, {"atom": "O102", "spin": 0.14, "from_the_added_atom_angstrom": 2.0, "bonds": "Ga at 1.88, Ga at 1.92, Sb at 2.04 Å"}, {"atom": "O77", "spin": 0.1, "from_the_added_atom_angstrom": 2.0, "bonds": "Ga at 1.86, Ga at 1.92, Sb at 2.02 Å"}], "unpaired_electrons_tried_in_either_method": [1], "starts": {"HSE06": 1, "r²SCAN": 15}, "largest_force_ev_per_angstrom": 0.041, "relaxed_positions_of_atoms_that_moved_over_0.15_angstrom": {"Ga2": [9.39, 7.0, 7.05], "Ga15": [6.37, 6.02, 4.67], "Ga17": [10.45, 1.45, 6.2], "Ga22": [1.27, 3.45, 8.34], "Ga23": [3.48, 5.42, 6.8], "Ga24": [7.64, 8.83, 5.02], "Ga26": [0.75, 5.06, 5.64], "Ga40": [10.39, 7.57, 10.13], "O49": [1.57, 7.7, 6.84], "O55": [2.61, 5.57, 5.2], "O60": [1.39, 7.08, 10.0], "O62": [8.3, 8.47, 6.66], "O73": [5.22, 6.54, 6.02], "O82": [8.74, 0.82, 6.71], "O91": [0.34, 5.1, 3.8], "O99": [10.21, 3.4, 6.04], "O102": [1.59, 9.85, 8.84], "Sb105": [2.41, 8.02, 8.49]}}, {"charge": "0", "unpaired_electrons": 0, "carriers": "on or beside the defect", "lowest_of_the_charges_tried_at_fermi_levels": "above 2.60 eV", "formation_energy_in_r2scan_ev": 2.84, "bonds_of_the_added_Sb": "O at 2.04, O at 2.08, O at 2.08, O at 2.22 Å", "unpaired_electrons_tried_in_either_method": [0, 2], "starts": {"HSE06": 1, "r²SCAN": 31}, "largest_force_ev_per_angstrom": 0.021, "relaxed_positions_of_atoms_that_moved_over_0.15_angstrom": {"Ga1": [9.32, 9.5, 7.75], "Ga2": [9.6, 6.87, 6.91], "Ga10": [4.61, 8.48, 5.92], "Ga15": [6.54, 6.29, 4.7], "Ga23": [4.07, 5.68, 6.84], "Ga24": [7.82, 9.28, 5.23], "Ga25": [8.56, 4.15, 6.37], "Ga26": [0.96, 5.6, 5.64], "Ga35": [0.99, 9.11, 5.55], "O48": [7.25, 4.62, 5.08], "O49": [0.45, 7.43, 5.96], "O55": [2.88, 5.67, 5.43], "O62": [8.37, 8.28, 6.67], "O73": [5.41, 6.78, 6.09], "O78": [10.17, 7.87, 8.43], "O81": [1.19, 5.03, 7.36], "O82": [8.43, 0.36, 6.41], "O84": [2.88, 2.66, 5.37], "O90": [1.16, 9.3, 3.79], "O93": [5.45, 3.24, 3.99], "O99": [9.82, 2.97, 5.99], "O104": [9.64, 5.64, 5.46], "Sb105": [2.11, 7.77, 8.18]}}, {"charge": "−1", "unpaired_electrons": 1, "carriers": "on or beside the defect", "formation_energy_in_r2scan_ev": 6.61, "correction_included_in_hse06_ev": -0.03, "bonds_of_the_added_Sb": "O at 2.14, O at 2.14, O at 2.19, O at 2.24 Å", "atoms_with_most_spin": [{"atom": "Sb105", "spin": 0.49}], "unpaired_electrons_tried_in_either_method": [1], "starts": {"HSE06": 1, "r²SCAN": 29}, "largest_force_ev_per_angstrom": 0.016, "relaxed_positions_of_atoms_that_moved_over_0.15_angstrom": {"Ga1": [9.39, 9.46, 7.8], "Ga2": [9.61, 6.87, 6.92], "Ga10": [4.7, 8.47, 5.87], "Ga15": [6.57, 6.27, 4.66], "Ga23": [4.09, 5.66, 6.8], "Ga24": [7.88, 9.37, 5.25], "Ga25": [8.58, 4.16, 6.35], "Ga26": [0.98, 5.63, 5.67], "Ga40": [10.43, 7.5, 10.25], "O47": [6.01, 9.45, 5.07], "O48": [7.25, 4.6, 5.06], "O49": [0.45, 7.43, 6.01], "O51": [4.86, 4.04, 7.04], "O55": [2.9, 5.67, 5.42], "O60": [1.43, 7.14, 10.2], "O62": [8.39, 8.32, 6.66], "O64": [3.32, 4.58, 2.91], "O73": [5.46, 6.76, 6.06], "O77": [3.76, 6.3, 8.45], "O78": [10.08, 7.84, 8.49], "O81": [1.19, 5.0, 7.35], "O82": [8.42, 0.43, 6.34], "O84": [2.9, 2.66, 5.35], "O86": [1.58, 4.9, 0.85], "O90": [1.17, 9.27, 3.82], "O93": [5.48, 3.19, 3.97], "O99": [9.79, 2.97, 5.89], "O100": [4.09, 8.91, 7.51], "O102": [1.52, 9.88, 8.85], "O104": [9.62, 5.65, 5.47]}}]}